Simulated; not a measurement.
{"material": "amorphous SiO₂/largely crystalline HfO₂ with an oxide layer of 75% Ho and 25% Ge", "family": "dipole layers between amorphous silica and largely crystalline hafnia", "design": {"dopant": "Ho", "codopant": "Ge", "share": 25}, "added_cations_1e14_per_cm2": {"Ge": 1.81, "Ho": 5.44}, "method": "Learned potentials made this structure. NEP89 quenched the two films, and PET-MAD relaxed them, and then, with every mass set to 25 u, melted the middle of the stack at 5000 K, held it at 3200 K for 4.5 ps, cooled it to 1400 K in 9 ps and then to 100 K, and relaxed it. r²SCAN in our DFT code at 500 eV (PAW, Γ point, dipole correction) then relaxed it for up to 12 steps, towards 0.12 eV/Å. Atoms tagged 0 stayed where the potentials put them, and those tagged 2 moved as one body. The undoped stacks' and crystalline oxides' values were calculated beforehand in our DFT code, with the same PAW files. A threshold shift is the vacuum step of a blank, which is the same stack with a layer of HfO₂, less this stack's. The learned potential is poor for open 4f shells, so it melted Y in place of Ho, and only the DFT relaxation tells the two apart. There Ho is trivalent, with its 4f electrons held in the core, so their levels are left out of the gap.", "check_against_measurements": "This method missed its check: for six elements, differences between mean shifts were 0.32 V off, where 0.25 was allowed and predicting no change gives 0.44. That supports a large change's direction, and not its size. The other quantities are unchecked. No measured shift was compared for Ge. No measured shift was compared for Ho.", "limits": "There is no silicon channel, gate metal or fixed charge, and the layer was put at the interface by hand. The potentials have no explicit long-range electrostatics. PET-MAD's energies favour large dipoles more than r²SCAN's do, so it probably exaggerates differences between layers. The slab's free faces can set its gap. The melt's height is fixed by an assumed volume for each oxide, which the added thickness mostly repeats.", "note": "This is one small glass. Its step scatters from glass to glass by 0.6 to 1.2 V, depending on the layer, so only the mean of many is a prediction. A state's shares are as our DFT code divides it among the atoms, and another division would give other shares.", "caution": "Some of these results are doubtful; see the notes after them.", "zero_of_the_shifts": "The blank only adds HfO₂ to HfO₂, which should shift nothing, yet its vacuum step lies 0.26 ± 0.05 V from that of the stack with no layer, for an unknown cause. So the zero of these shifts is unsure by about that much, and those from the blank were mostly more negative than the measured ones.", "threshold_shift_of_all_cells_V": {"mean": -0.332, "standard_error": 0.077, "cells": 127, "mean_from_the_stack_with_no_layer": -0.067}, "r2SCAN": {"vacuum_step_hafnia_less_silica_eV": -1.152, "slab_gap_eV": 3.7, "highest_filled_state_shares": {"O": 0.94, "Si": 0.01, "Hf": 0.02, "Ge": 0.02, "Ho": 0.01}, "lowest_empty_state_shares": {"O": 0.55, "Si": 0.03, "Hf": 0.1, "Ge": 0.06, "Ho": 0.27}, "threshold_shift_V": -0.847, "largest_force_left_eV_per_angstrom": 0.092, "dopants": {"Ge": {"effective_coordination_number": 3.95, "oxygen_bond_angstrom": 1.754, "share_of_its_oxygens_on_Si": 0.38, "share_of_its_oxygens_on_Hf": 0.5}, "Ho": {"effective_coordination_number": 4.75, "oxygen_bond_angstrom": 2.213, "share_of_its_oxygens_on_Si": 0.37, "share_of_its_oxygens_on_Hf": 0.63}}, "Si_O_Si_bridges": 43, "oxygens_on_one_Si": 10, "O_O_bonds": 0}, "HSE06_on_that_structure": {"vacuum_step_hafnia_less_silica_eV": -1.257, "slab_gap_eV": 4.804}, "structure_from_the_learned_potentials": {"cell_angstrom": [10.5, 10.5, 29.0], "elements": "O O O O Si O O Si O O O Si O O Si O O Si O O O O O O O O O O Si O Si O Si O O Si O Si O O O O Si O Si O O Si O O Si Si Si O O Si O O O O O Si Si O Si Si O Si Si Si O O O O O O O O O O O Hf Hf O Hf Hf O O O O O O O O O O O O O Hf O Hf O Hf O O O Hf O O O O Hf O O O O O Hf O Hf O Hf Hf Hf Hf Hf Hf Hf Hf O O O Hf Hf O O Hf O O O Hf O Hf O O Ge Ho Ho Ho O O O Ge O Ho O O O O Ho O O Ho O", "tags": "101111010100111100110011010010011000100010010101010101110000000101001001112111112221212111222121222222121211122211112212112111112122122222221112111111111111111111111", "positions_angstrom": [[1.172, 1.664, 10.082], [8.316, 8.392, 5.408], [4.319, 4.015, 11.9], [0.454, 10.154, 11.655], [0.904, 1.205, 11.653], [7.766, 2.682, 12.407], [6.318, 6.711, 5.23], [4.515, 5.189, 13.137], [1.421, 1.264, 5.484], [6.31, 0.078, 10.39], [6.534, 1.057, 5.909], [5.37, 5.598, 5.921], [3.825, 10.151, 10.046], [4.314, 4.965, 9.469], [9.013, 7.614, 10.781], [10.025, 1.917, 12.058], [9.181, 1.003, 5.55], [1.27, 0.757, 8.781], [0.019, 7.676, 11.331], [5.578, 9.162, 12.767], [0.269, 9.429, 5.684], [5.67, 9.144, 5.716], [8.426, 5.11, 12.442], [3.338, 7.544, 8.991], [2.613, 5.385, 7.525], [6.574, 4.106, 10.612], [7.86, 4.992, 8.086], [8.038, 2.604, 7.266], [5.004, 3.788, 10.371], [3.978, 0.631, 5.685], [2.709, 4.539, 6.14], [9.034, 6.319, 9.843], [2.816, 8.908, 9.76], [3.137, 3.019, 6.438], [5.168, 0.045, 7.982], [8.206, 8.943, 8.309], [1.476, 9.627, 9.179], [0.126, 0.5, 6.067], [1.202, 4.577, 5.548], [2.591, 0.856, 7.854], [2.115, 1.514, 12.609], [9.595, 8.329, 7.73], [6.825, 8.054, 5.991], [8.083, 7.72, 12.136], [2.78, 1.459, 6.353], [4.798, 2.253, 9.751], [8.992, 4.563, 5.746], [8.002, 3.926, 11.384], [10.44, 6.802, 5.756], [8.541, 8.461, 17.031], [10.389, 5.257, 6.229], [1.033, 8.7, 12.031], [3.793, 6.082, 8.365], [3.159, 5.282, 18.649], [9.116, 3.835, 10.152], [6.216, 10.449, 12.043], [3.939, 5.173, 5.253], [8.042, 10.459, 7.743], [7.034, 8.044, 7.62], [0.086, 0.824, 7.68], [4.993, 6.322, 7.322], [9.786, 8.22, 6.115], [7.77, 4.099, 6.736], [8.401, 8.84, 9.901], [9.235, 4.966, 8.955], [5.036, 0.597, 9.518], [6.305, 4.276, 6.078], [5.329, 0.082, 6.359], [8.727, 1.474, 12.9], [7.97, 1.132, 6.631], [10.423, 5.112, 7.863], [2.51, 8.436, 11.304], [7.18, 3.413, 16.033], [9.616, 3.565, 20.161], [5.674, 7.038, 23.716], [6.991, 4.223, 19.43], [4.477, 3.362, 20.064], [6.989, 7.254, 19.024], [4.448, 0.167, 20.044], [7.817, 0.09, 12.623], [8.437, 1.786, 21.954], [1.717, 8.783, 23.342], [4.303, 0.035, 22.243], [3.393, 3.072, 17.239], [9.551, 3.536, 22.243], [8.724, 5.243, 19.349], [5.715, 5.281, 21.76], [5.588, 5.428, 17.302], [3.984, 9.269, 15.513], [0.264, 2.539, 17.386], [8.116, 7.032, 23.768], [2.864, 0.034, 23.767], [3.188, 5.285, 21.955], [3.351, 0.428, 17.312], [0.424, 7.036, 23.714], [0.386, 5.391, 18.625], [5.674, 3.534, 23.718], [0.467, 8.782, 21.757], [2.865, 3.534, 23.77], [1.716, 5.284, 23.342], [8.116, 0.034, 23.767], [6.969, 8.783, 23.344], [1.904, 7.189, 20.429], [1.717, 1.782, 23.343], [9.232, 7.033, 20.177], [0.465, 5.285, 21.756], [9.785, 10.377, 20.131], [1.454, 9.039, 19.847], [4.649, 7.005, 20.162], [3.188, 1.785, 21.954], [8.439, 8.783, 21.953], [8.436, 5.285, 21.952], [5.28, 3.472, 16.29], [0.143, 8.483, 18.578], [1.162, 5.302, 16.042], [1.741, 0.57, 19.415], [8.116, 3.536, 23.77], [5.715, 1.776, 21.76], [1.64, 4.041, 17.4], [0.464, 1.775, 21.758], [5.31, 0.198, 16.476], [8.622, 1.636, 18.548], [6.968, 1.782, 23.344], [5.147, 5.207, 19.343], [5.297, 8.813, 19.422], [1.785, 5.347, 20.057], [3.385, 1.764, 18.967], [0.017, 1.829, 19.393], [4.302, 3.535, 22.247], [8.661, 8.79, 19.168], [2.865, 7.034, 23.768], [5.716, 8.782, 21.76], [1.782, 3.125, 19.467], [9.553, 0.035, 22.241], [6.968, 5.284, 23.345], [3.188, 8.784, 21.953], [0.424, 3.536, 23.712], [4.303, 7.036, 22.244], [5.675, 0.035, 23.716], [0.424, 0.034, 23.714], [7.237, 0.209, 15.929], [6.979, 7.006, 17.025], [5.883, 5.991, 12.856], [9.553, 7.035, 22.241], [5.385, 1.247, 12.433], [5.538, 1.76, 17.864], [7.517, 6.428, 13.167], [8.693, 2.053, 16.432], [3.925, 2.24, 13.4], [0.1, 6.965, 16.9], [3.375, 6.259, 13.247], [4.866, 1.708, 15.262], [5.682, 8.752, 17.407], [2.813, 9.263, 16.907], [7.034, 9.962, 19.52], [3.59, 8.347, 13.497], [4.59, 4.209, 14.443], [7.623, 7.156, 14.776], [1.388, 8.565, 13.557], [3.138, 8.655, 18.561], [8.305, 9.46, 14.712], [8.568, 5.791, 17.423], [9.203, 1.117, 14.409], [6.762, 1.792, 19.69], [1.377, 8.624, 16.272]]}, "structure_after_r2SCAN": {"cell_angstrom": [10.5, 10.5, 29.0], "elements": "O O O O Si O O Si O O O Si O O Si O O Si O O O O O O O O O O Si O Si O Si O O Si O Si O O O O Si O Si O O Si O O Si Si Si O O Si O O O O O Si Si O Si Si O Si Si Si O O O O O O O O O O O Hf Hf O Hf Hf O O O O O O O O O O O O O Hf O Hf O Hf O O O Hf O O O O Hf O O O O O Hf O Hf O Hf Hf Hf Hf Hf Hf Hf Hf O O O Hf Hf O O Hf O O O Hf O Hf O O Ge Ho Ho Ho O O O Ge O Ho O O O O Ho O O Ho O", "tags": "101111010100111100110011010010011000100010010101010101110000000101001001112111112221212111222121222222121211122211112212112111112122122222221112111111111111111111111", "positions_angstrom": [[1.153, 1.672, 10.067], [8.316, 8.392, 5.408], [4.233, 3.915, 11.802], [0.399, 10.114, 11.527], [0.801, 1.174, 11.605], [7.65, 2.574, 12.334], [6.318, 6.711, 5.23], [4.354, 5.09, 13.029], [1.421, 1.264, 5.484], [6.286, 0.009, 10.326], [6.534, 1.057, 5.909], [5.37, 5.598, 5.921], [3.78, 10.138, 10.032], [4.298, 4.956, 9.446], [8.958, 7.591, 10.778], [9.884, 1.829, 11.958], [9.181, 1.003, 5.55], [1.27, 0.757, 8.781], [-0.091, 7.647, 11.458], [5.494, 9.026, 12.638], [0.269, 9.429, 5.684], [5.67, 9.144, 5.716], [8.285, 5.015, 12.427], [3.344, 7.551, 8.949], [2.613, 5.385, 7.525], [6.527, 4.052, 10.547], [7.86, 4.992, 8.086], [8.038, 2.604, 7.266], [4.962, 3.742, 10.306], [3.978, 0.631, 5.685], [2.709, 4.539, 6.14], [9.061, 6.319, 9.822], [2.785, 8.896, 9.71], [3.137, 3.019, 6.438], [5.168, 0.045, 7.982], [8.206, 8.943, 8.309], [1.456, 9.617, 9.121], [0.126, 0.5, 6.067], [1.202, 4.577, 5.548], [2.591, 0.856, 7.854], [1.957, 1.487, 12.615], [9.595, 8.329, 7.73], [6.825, 8.054, 5.991], [7.916, 7.626, 12.034], [2.78, 1.459, 6.353], [4.758, 2.221, 9.684], [8.992, 4.563, 5.746], [7.935, 3.837, 11.339], [10.44, 6.802, 5.756], [8.372, 8.351, 16.81], [10.389, 5.257, 6.229], [0.993, 8.697, 11.99], [3.793, 6.082, 8.365], [2.96, 5.103, 18.426], [9.085, 3.819, 10.136], [6.135, 10.333, 11.965], [3.939, 5.173, 5.253], [8.042, 10.459, 7.743], [7.034, 8.044, 7.62], [0.086, 0.824, 7.68], [4.993, 6.322, 7.322], [9.786, 8.22, 6.115], [7.77, 4.099, 6.736], [8.407, 8.841, 9.897], [9.235, 4.966, 8.955], [5.003, 0.572, 9.506], [6.305, 4.276, 6.078], [5.329, 0.082, 6.359], [8.61, 1.354, 12.817], [7.97, 1.132, 6.631], [10.423, 5.112, 7.863], [2.431, 8.367, 11.214], [7.019, 3.276, 15.854], [9.422, 3.397, 19.915], [5.462, 6.865, 23.466], [6.789, 4.06, 19.171], [4.28, 3.187, 19.825], [6.8, 7.149, 18.803], [4.25, 0.003, 19.802], [7.711, -0.027, 12.561], [8.224, 1.613, 21.703], [1.504, 8.61, 23.092], [4.091, -0.138, 21.993], [3.203, 2.915, 17.007], [9.338, 3.364, 21.993], [8.526, 5.068, 19.116], [5.503, 5.108, 21.51], [5.404, 5.294, 17.094], [3.81, 9.1, 15.316], [0.064, 2.376, 17.16], [7.904, 6.86, 23.518], [2.652, -0.139, 23.516], [2.976, 5.112, 21.704], [3.148, 0.281, 17.069], [0.211, 6.863, 23.464], [0.184, 5.223, 18.378], [5.462, 3.361, 23.468], [0.254, 8.61, 21.507], [2.652, 3.361, 23.52], [1.504, 5.111, 23.092], [7.903, -0.139, 23.516], [6.756, 8.61, 23.093], [1.736, 7.009, 20.204], [1.505, 1.609, 23.092], [9.019, 6.849, 19.942], [0.253, 5.112, 21.506], [9.58, 10.214, 19.889], [1.272, 8.856, 19.615], [4.462, 6.841, 19.916], [2.975, 1.612, 21.704], [8.226, 8.61, 21.703], [8.224, 5.112, 21.702], [5.127, 3.322, 16.134], [-0.06, 8.269, 18.396], [0.948, 5.147, 15.815], [1.539, 0.393, 19.172], [7.903, 3.363, 23.52], [5.502, 1.603, 21.51], [1.446, 3.878, 17.154], [0.252, 1.602, 21.508], [5.128, 0.051, 16.269], [8.418, 1.473, 18.336], [6.755, 1.609, 23.094], [4.938, 5.039, 19.128], [5.102, 8.651, 19.19], [1.569, 5.172, 19.82], [3.18, 1.598, 18.736], [-0.178, 1.657, 19.161], [4.09, 3.362, 21.996], [8.463, 8.634, 18.957], [2.652, 6.861, 23.518], [5.503, 8.609, 21.51], [1.584, 2.956, 19.229], [9.341, -0.138, 21.991], [6.755, 5.111, 23.094], [2.975, 8.611, 21.703], [0.212, 3.363, 23.462], [4.09, 6.863, 21.993], [5.462, -0.138, 23.466], [0.211, -0.138, 23.464], [7.07, 0.11, 15.758], [6.768, 6.873, 16.814], [5.691, 5.959, 12.758], [9.341, 6.862, 21.991], [5.248, 1.105, 12.316], [5.333, 1.595, 17.664], [7.342, 6.346, 13.057], [8.522, 1.924, 16.252], [3.812, 2.154, 13.258], [-0.104, 6.785, 16.708], [3.172, 6.115, 13.11], [4.72, 1.575, 15.076], [5.51, 8.601, 17.172], [2.599, 9.12, 16.669], [6.833, 9.823, 19.292], [3.557, 8.188, 13.331], [4.456, 4.105, 14.322], [7.447, 7.07, 14.659], [1.439, 8.648, 13.489], [2.954, 8.5, 18.319], [8.227, 9.331, 14.698], [8.378, 5.683, 17.21], [9.123, 0.969, 14.309], [6.558, 1.606, 19.465], [1.128, 8.489, 16.113]]}, "notes_on_the_results": {"known_limit": "Where our DFT code holds a lanthanide's 4f shell in the core, it uses pslibrary's PAW files with an added f projector. That projector was set by agreement with VASP, so a repeat in VASP isn't wholly independent. "}, "run_times": ["melt and quench of 2 cells with the learned potential PET-MAD, 64 runs (165 atoms): 2,125 to 6,753 s each on 4 vCPUs (AMD EPYC, Intel Xeon).", "r²SCAN relaxation in our DFT code, 128 runs (165 atoms): 125 to 867 s each on 16 vCPUs (AMD EPYC, Intel Xeon).", "HSE06 single point in our DFT code, 4 runs (165 atoms): 452 to 1,089 s each on 16 vCPUs (AMD EPYC, Intel Xeon)."]}